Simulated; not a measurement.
{"formula": "SrAg4In", "space_group": "F-43m", "property": "plasma frequency and Fermi velocity", "method": {"name": "r²SCAN", "program": "The DFT code and BoltzTraP2 26.3.1", "known_error": "In our tests on 28 metals, its plasma frequencies missed the measured ones by 13% in the median and were mostly too high, most of all in the magnets Fe and FeSn, at 1.7 and 2.6 times the measured."}, "notes": ["BoltzTraP2 interpolated the bands from 897 irreducible k-points. The sums over the Fermi surface are at 300 K, without spin–orbit coupling. The plasma frequency is Drude's, unscreened. All electrons are taken to have one mean free path λ, which isn't calculated. Correlations that make electrons heavier are left out."], "values": {"plasma_frequency_eV": 5.04, "rms_fermi_velocity_1e5_m_per_s": 6.75, "resistivity_times_mean_free_path_1e-16_ohm_m2": 13.9}, "structure": {"cell": {"a": 8.012}, "sites": [["Sr", "4a", 0, 0, 0], ["Ag", "16e", 0.6244, 0.6244, 0.6244], ["In", "4c", 0.25, 0.25, 0.25]], "relaxed_in": "r²SCAN", "starting_structure": "a calculated one from the Alexandria database"}, "ground_state": {"method": "r²SCAN", "program": "dft", "energy_above_hull_meV_per_atom": 25, "magnetic_order": "none"}, "notes_on_the_results": {"notes": ["On their own k-mesh, these sums have 0.46 states per eV and atom at the Fermi level."]}, "run_times": {"this_property": ["r²SCAN single point with band energies, 3 runs (6 atoms, 7×7×7 k-mesh): from 7 s (bands at 29 k-points) to 15 s (bands at 145 k-points) on 4 vCPUs (AMD EPYC), summing to 33 s.", "r²SCAN single point with band energies, 6 runs (6 atoms, 7×7×7 k-mesh): from 9 s (bands at 364 k-points) to 17 s (bands at 320 k-points) on 16 vCPUs (AMD EPYC), summing to 84 s.", "BoltzTraP2, band interpolation and Boltzmann transport, 5 runs (6 atoms, 4 bands): from 8 s (72 irreducible k-points) to 16 s (897 irreducible k-points) on 4 vCPUs (AMD EPYC), summing to 54 s.", "Together these used 28 vCPU-minutes."]}}